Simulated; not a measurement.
{"material": "amorphous As₃₇Sb₂₂Te₄₁", "nominal_atomic_percent": {"As": 37.0, "Sb": 22.0, "Te": 41.0}, "how_its_cells_were_made": "A learned potential (a NEP) cooled 6 melts of about 100 atoms (starting temperature 1200 K) at 0.7 K/ps, under 0.3 GPa, and another, PET-MAD, annealed them. VASP, in r²SCAN+rVV10 without spin, then relaxed each glass's atoms and volume at 0 K. The melts were cooled under a load, which was chosen to bring six trial glasses near their measured densities. So fast a quench leaves more disorder than a real glass has, and the composition may really crystallise or unmix.", "cells": 6, "density": {"method": "The volume that VASP's r²SCAN+rVV10 gave after the learned potential's quench.", "known_error": "It was about 4% under the measured density in 32 chalcogenide glasses and films.", "g_per_cm3": 5.56}, "thermal_conductivity": {"method": "Calculated by the harmonic theory of Allen and Feldman, in r²SCAN+rVV10 without spin, by our plane-wave PAW DFT code. That relaxed each cell's atoms again at its volume, to 0.003 eV/Å, and found its force constants by perturbation theory, at 300 eV and Γ. They were interpolated to 4×4×4 wavevectors, with the long-ranged forces of the Born charges. Those forces are left out in cell 2, where the filled and empty levels at that k-point, which may be a defect's, lie within 0.5 eV, and the levels there are smeared by 0.05 eV. A mode's diffusivity sums its couplings to the others by the heat flux, and we gave that sum's delta function a Gaussian's standard deviation of 0.31 to 0.33 meV, which is four spacings of the lower half of the modes. The modes have Bose–Einstein statistics, and the structure is frozen at every temperature. Anharmonicity, the long free paths of sound waves, any electrons' heat and a film's interfaces are left out.", "known_error": "It usually reads low, and it failed its check on changes. For about 35 chalcogenide glasses and films at room temperature, it gave a median of about 0.75 of the measured value, and 0.6 to 1.15 for eight in ten. Most bulk selenides read about 0.7, as did Ge₂Sb₂Te₅, the best-measured film, while one laboratory's films and two Te-rich glasses mostly read high. It followed the changes among bulk Ge–Ga–Se glasses, but among like tellurides it did worse than assuming none. Other temperatures are unchecked, and many such glasses soften or crystallise below 600 K.", "numerical_tests": "In tests on about ten chalcogenide cells, another k-point moved the value at 300 K by up to 4%, and the recommended 500 eV by about 1% at most. Leaving out the Born charges' forces lowered it by 2 to 6%. VASP's force constants, with our own sum, gave 7% more in one cell. Twice the atoms moved GeSe₂'s by −1 ± 3%.", "cautions": ["Some of these results are doubtful; see the notes after them."], "at_300_k_w_per_m_k": 0.143, "its_standard_error_over_the_cells": 0.003, "by_cell_at_300_k_w_per_m_k": {"1": 0.152, "2": 0.138, "3": 0.15, "4": 0.138, "5": 0.147, "6": 0.133}, "thermal_diffusivity_at_300_k_mm2_per_s": 0.114, "by_temperature_w_per_m_k": {"100 K": 0.134, "150 K": 0.14, "200 K": 0.142, "250 K": 0.143, "300 K": 0.143, "400 K": 0.144, "500 K": 0.144, "600 K": 0.144}, "notes_on_the_results": {"cautions": ["In cells 1 and 2, some interpolated modes away from Γ are imaginary, and are left out.", "In cell 1, halving or doubling the Gaussian changes the value at 300 K by 15%.", "In cell 1, halving or doubling the Gaussian changes the value at 100 K by 16%."]}}, "minimum_thermal_conductivity": {"method": "Cahill and Pohl's formula, for comparison, with the speeds of sound from Voigt's averages of VASP's r²SCAN+rVV10 elastic constants. For those a learned potential proposed how the ions follow a strain.", "known_error": "It reads high. For about 35 chalcogenides, the value at 300 K was a median 1.3 times the measured one, and 1.1 to 2.1 for eight in ten. Such cells' Young's moduli average about 14% under the measured ones, so the speeds are probably a little low.", "longitudinal_and_transverse_speeds_km_per_s": [2.29, 1.24], "at_300_k_w_per_m_k": 0.26, "at_high_temperature_w_per_m_k": 0.26}, "thermodynamics": {"method": "Our harmonic sums over the same r²SCAN+rVV10 modes of our DFT code, at constant volume.", "known_error": "They weren't checked against measurements. They leave out anharmonicity, expansion, the glass transition and the configurational entropy.", "heat_capacity_j_per_g_k": {"100 K": 0.182, "150 K": 0.207, "200 K": 0.217, "250 K": 0.223, "300 K": 0.226, "400 K": 0.229, "500 K": 0.231, "600 K": 0.231}, "vibrational_entropy_at_300_k_j_per_k_and_mole_of_atoms": 46.2, "zero_point_energy_mev_per_atom": 21.0}, "vibrations": {"method": "Our sums over the same harmonic r²SCAN+rVV10 modes and Allen–Feldman diffusivities of our DFT code, with the cells pooled. A participation ratio is 1 where all atoms share a mode's energy equally.", "known_error": "They weren't checked against measurements. In four cells of various glasses, VASP's wavenumbers agreed within about 5 cm⁻¹ (root mean square). So small a cell describes the lowest band poorly, and overstates a localised mode's participation ratio.", "columns": ["per cent of the modes", "their mean diffusivity in mm²/s", "per cent of the conductivity at 300 K", "their mean participation ratio at Γ", "per cent of the infrared intensity at Γ, by the Born charges of cells 1, 3, 4, 5 and 6"], "by_wavenumber_per_cm": {"0 to 20": [3.0, 0.497, 13.7, 0.35, 1.3], "20 to 40": [11.0, 0.284, 28.1, 0.45, 5.4], "40 to 60": [14.5, 0.19, 24.9, 0.45, 7.3], "60 to 80": [13.3, 0.133, 16.0, 0.43, 10.2], "80 to 100": [9.4, 0.083, 7.0, 0.34, 10.4], "100 to 120": [6.6, 0.048, 2.8, 0.21, 13.8], "120 to 140": [6.4, 0.041, 2.4, 0.17, 18.3], "140 to 160": [7.1, 0.031, 1.9, 0.13, 14.4], "160 to 180": [7.6, 0.021, 1.4, 0.12, 7.5], "180 to 200": [6.8, 0.015, 0.9, 0.1, 5.0], "200 to 220": [6.7, 0.011, 0.6, 0.09, 3.4], "220 to 240": [5.0, 0.007, 0.3, 0.07, 2.0], "240 to 260": [2.2, 0.003, 0.1, 0.04, 0.8], "260 to 280": [0.3, 0.0, 0.0, 0.03, 0.2]}}, "dielectric_response": {"method": "Perturbation theory in r²SCAN+rVV10 by our DFT code, on one shifted k-point, with the ions' part from the harmonic modes at Γ. One soft mode can dominate that part in a cell, so these are medians over cells 1, 3, 4, 5 and 6.", "known_error": "These weren't checked against measurements, and defect levels in a quenched cell's gap can inflate them. In 99 chalcogenide cells the electronic constant was a median 6% above that of a method in VASP, and the static one 9%. In cells 1, 3, 4, 5 and 6, the program warned that the k-points may be too few for this response.", "electronic_dielectric_constant": 18.7, "static_dielectric_constant": 34.5, "mean_born_charges_e": {"As": 0.24, "Sb": 2.74, "Te": -1.6}}, "run_times": ["r²SCAN+rVV10 relaxation, perturbation theory with a field and Allen–Feldman sums in our DFT code, 5 runs (98 to 102 atoms): 984 to 4,335 s each on 16 vCPUs (AMD EPYC).", "r²SCAN+rVV10 relaxation, perturbation theory and Allen–Feldman sums in our DFT code (102 atoms): 3,327 s on 16 vCPUs (AMD EPYC)."]}